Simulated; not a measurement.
{"formula": "NaAg2AlF6", "space_group": "R-3", "property": "band gap", "method": {"name": "HSE06, without phonons or spin–orbit coupling, but for the values that name the coupling", "program": "dft"}, "notes": ["The change that spin–orbit coupling makes to the gap is from HSE06 made self-consistent with it.", "Coordinates of k are in the reciprocal axes of the conventional cell."], "structure": {"cell": {"a": 5.623, "c": 13.551}, "sites": [["Na", "3a", 0, 0, 0], ["Ag", "6c", 0, 0, 0.2513], ["Al", "3b", 0, 0, 0.5], ["F", "18f", 0.0412, 0.4456, 0.2434]], "relaxed_in": "r²SCAN", "starting_structure": "a calculated one, made by putting other elements into a structure from the Materials Project or the Crystallography Open Database and relaxing it with the learned potential PET-OMat"}, "values": {"band_gap_eV": 4.46, "gap_type": "indirect", "valence_top_at": "zone-boundary point k = (0.5, 0, 0.5)", "conduction_bottom_at": "Γ", "least_direct_gap_eV": 4.7, "least_direct_gap_at": "Γ", "band_gap_with_spin_orbit_eV": 4.34, "valence_top_with_spin_orbit_at": "near k = (0.5, −0.42, 0.79)", "least_direct_gap_with_spin_orbit_eV": 4.51}, "ground_state": {"method": "r²SCAN", "program": "dft", "energy_above_hull_meV_per_atom": 0, "band_gap_eV": 2.91, "magnetic_order": "none"}, "notes_on_the_results": {"on_the_method": {"known_error": "In our tests on ten ionic halides to which it gave 4 to 6 eV, HSE06 was 1.1 to 2.6 eV narrower than the measured band gap."}}, "run_times": {"this_property": ["HSE06 single point (10 atoms, 4×4×4 k-mesh): 9 s on 16 vCPUs (Intel Xeon).", "r²SCAN+SOC single point with band energies (10 atoms, 4×4×4 k-mesh, with a search for the band edges over many further k-points): 6 s on 16 vCPUs (Intel Xeon).", "HSE06+SOC single point with band energies (10 atoms, 4×4×4 k-mesh, bands at 1 k-point): 85 s on 16 vCPUs (Intel Xeon).", "Together these used 27 vCPU-minutes."]}}